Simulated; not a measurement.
{"formula": "Ba3Pt4Zn7", "space_group": "C2/m", "property": "optical response and colour of a metal", "method": {"name": "r²SCAN", "program": "dft", "known_error": "In our tests on 21 metals, its reflectance near 633 nm missed the measured one by 4 percentage points in the median, but by 19 to 28 in copper, TiN and AuAl₂, and in an earlier test by 38 in VN."}, "notes": ["The spectrum is that of independent particles, without local fields or spin–orbit coupling. The free electrons' damping isn't calculated, but taken as 0.1 eV. The transitions between bands are smeared by 0.1 eV, and their lifetimes, which would smooth peaks and dips, are left out.", "A reflectance is a flat surface's at normal incidence, and the colour is that of its mirror reflection in daylight. They and ε are means over polarisations. The film is free-standing and has that mean ε, and the sunlight is AM1.5G. The sphere is far smaller than the wavelength, and a value for a range is a mean over photon energy.", "The lowest plasmon is taken as the first energy at which ε₁ rises through zero with an ε₂ under 2, or under 5 if that zero is sharp. The strongest peak of energy loss can lie far higher. Over 8 eV ε₁ often grazes zero, so the plasmon can be many eV wide, and another zero could have counted. Its energy hasn't been tested against measurement."], "caution": "The crystal's structure or ground state is in some doubt; see the notes after the results.", "values": {"unscreened_plasma_energy_of_free_electrons_eV": 3.22, "least_unscreened_plasma_energy_over_polarisations_eV": 2.11, "polarisation_of_plasmon_and_onset": "in the direction in which the crystal conducts best", "lowest_plasmon_eV": 10.42, "interband_onset_eV": null, "reflectance_percent": {"450 nm": 46, "550 nm": 55, "633 nm": 54, "650 nm": 54}, "permittivity_at_633_nm": {"ε1": -3.5, "ε2": 16}, "interband_ε2": {"0.5 eV": 64, "0.75 eV": 45, "1 eV": 35, "1.25 eV": 24, "1.5 eV": 20, "2 eV": 16, "3 eV": 7.7, "5 eV": 4.4}, "plasmonic_quality_−ε1/ε2_at_633_nm": 0.22, "colour_CIELAB": {"L*": 79, "a*": -3, "b*": 8, "C*": 8}, "sunlight_absorbed_by_an_opaque_piece_percent": 42, "daylight_through_a_10_nm_film_percent": 32, "width_of_hyperbolic_range_eV": 0.0, "absorption_of_a_small_sphere_in_water_um2_per_um3": {"400 to 700 nm": 24, "700 to 1350 nm": 6.4}, "mean_interband_ε2_from_800_to_2500_nm": 35}, "structure": {"cell": {"a": 16.923, "b": 4.444, "c": 10.877, "beta": 130.96}, "sites": [["Ba", "2a", 0, 0, 0], ["Ba", "4i", 0.2961, 0, 0.3103], ["Pt", "4i", 0.0992, 0, 0.8012], ["Pt", "4i", 0.3157, 0, 0.6203], ["Zn", "2c", 0, 0, 0.5], ["Zn", "4i", 0.1106, 0, 0.3824], ["Zn", "4i", 0.2998, 0, 1.0138], ["Zn", "4i", 0.5064, 0, 0.7475]], "relaxed_in": "r²SCAN", "starting_structure": "a guess, made by putting other elements into a known structure and scaling its cell"}, "ground_state": {"method": "r²SCAN", "program": "dft", "energy_above_hull_meV_per_atom": 49, "magnetic_order": "none"}, "notes_on_the_results": {"notes": ["The free electrons' plasma energy is 3.22 eV (3.7 along b, 3.6 at 27° from a and 2.1 at 14° from c). The plasmon is given for light polarised in the direction in which the crystal conducts best. That polarisation's ε₁ first rises through zero at 6.75 eV, but with an ε₂ of 3.0 that is too damped to count as a plasmon. With such a loss a zero counts only if its width is under a fifth of its energy, and this one's width is 6.54 eV. The lowest zero that is sharp, or has little loss, is the plasmon at 10.42 eV.", "For light polarised in the direction in which the crystal conducts best, the ε₂ of the transitions between bands is already over 1 at 0.3 eV, the lowest energy that is looked at, so no onset is given. A clear window, in which it stays under 1 just above the plasmon, is looked for only where the plasmon lies under 5 eV.", "At 633 nm, by axis, ε is −6.6 + 20i along b, −5.5 + 15i nearly perpendicular to the bc plane and 1.5 + 12i at 9° from c. Depending on the polarisation, the reflectance runs from 44 to 61%, a contrast of 17 points.", "The absorption of a small sphere of it in water has no strong, clear peak between 0.5 and 5 eV, but rises to 89 μm² per μm³ by 5 eV. The sphere's plasmon needs ε₁ near −3.5 and a small ε₂.", "From 3.99 eV to 8 eV, the highest that is looked at, ε₁ is negative for one polarisation and positive for another, and that is the widest of several such stretches. But to count as hyperbolic it has to be larger in size than ε₂ in both, and no such range is 0.05 eV wide. Within that stretch it comes nearest at 5.00 eV, where ε is −2.4 + 4.2i nearly perpendicular to the bc plane and 1.7 + 5.0i at 6° from c.", "The remaining notes are on the crystal's structure and ground state.", "The crystal's relaxation moved far from the starting structure."]}, "run_times": {"this_property": ["r²SCAN single point with independent-particle optics (14 atoms, 192 k-points, 218 bands, k·p interpolation between the k-points): 96 s on 16 vCPUs (AMD EPYC)."]}}